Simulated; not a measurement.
{"formula": "Ca7MgZn2", "space_group": "I4/mmm", "property": "plasma frequency and Fermi velocity", "method": {"name": "r²SCAN", "program": "The DFT code and BoltzTraP2 26.3.1", "known_error": "In our tests on 28 metals, its plasma frequencies missed the measured ones by 13% in the median and were mostly too high, most of all in the magnets Fe and FeSn, at 1.7 and 2.6 times the measured."}, "notes": ["BoltzTraP2 interpolated the bands from 180 irreducible k-points. The sums over the Fermi surface are at 300 K, without spin–orbit coupling. The plasma frequency is Drude's, unscreened. All electrons are taken to have one mean free path λ, which isn't calculated. Correlations that make electrons heavier are left out.", "These are the figures of the magnetic order that is given, and can change much with that order.", "The remaining notes are on the crystal's structure and ground state.", "r²SCAN can give a metal moments that are too large, or that the real one lacks, and can choose the wrong order."], "caution": "The crystal's structure or ground state is in some doubt; see the notes after the results.", "values": {"plasma_frequency_eV": 2.65, "rms_fermi_velocity_1e5_m_per_s": 3.51, "resistivity_times_mean_free_path_1e-16_ohm_m2": 27.6, "lowest_plasma_frequency_eV": 2.31, "highest_plasma_frequency_eV": 2.8, "resistivity_times_mean_free_path_along_best_axis_1e-16_ohm_m2": 24.1, "resistivity_times_mean_free_path_along_worst_axis_1e-16_ohm_m2": 39.1, "spin_polarisation_of_current_percent": -47}, "structure": {"cell": {"a": 5.202, "c": 25.25}, "sites": [["Ca", "2a", 0, 0, 0], ["Ca", "4d", 0, 0.5, 0.25], ["Ca", "8g", 0, 0.5, 0.1079], ["Mg", "2b", 0, 0, 0.5], ["Zn", "4e", 0, 0, 0.1743]], "relaxed_in": "r²SCAN", "starting_structure": "a calculated one from the Alexandria database"}, "ground_state": {"method": "r²SCAN", "program": "dft", "energy_above_hull_meV_per_atom": 84, "magnetic_order": "ferromagnetic", "kind_of_order_is_decided_in_this_method": false}, "notes_on_the_results": {"notes": ["The plasma frequency is 2.80 eV in the ab plane and 2.31 along c, with a root mean square of 2.65.", "The resistivity times λ is 24.1 × 10⁻¹⁶ Ω m² in the ab plane and 39.1 along c, with a harmonic mean of 27.6.", "The mean plasma frequency is 1.37 eV for the majority spin and 2.27 eV for the minority spin, which add in squares. In these sums the two spins have 0.34 and 0.40 states per eV and atom, with root-mean-square velocities of 2.66 and 4.11 × 10⁵ m/s. With one relaxation time, the current's spin polarisation is 47%, in favour of the minority spin.", "The remaining notes are on the crystal's structure and ground state.", "The magnetic order is undecided, since the lowest states are too close to rank with confidence."]}, "run_times": {"this_property": ["r²SCAN single point with band energies, 5 runs (10 atoms, 256 k-points, spin-polarised): from 16 s (bands at 72 k-points) to 39 s (bands at 320 k-points) on 16 vCPUs, summing to 2.4 min.", "BoltzTraP2, band interpolation and Boltzmann transport, 3 runs (10 atoms, 19 bands): from 5 s (30 irreducible k-points) to 5 s (180 irreducible k-points) on 4 vCPUs (AMD EPYC), summing to 15 s.", "Together these used 40 vCPU-minutes."]}}